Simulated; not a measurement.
{"formula": "Fr2NaEuBr6", "space_group": "Fm-3m", "property": "electric field gradients and quadrupole couplings", "method": {"name": "r²SCAN+rVV10", "program": "dft", "known_error": "In our tests on 74 crystals, none a known magnet or with a U, 83 quadrupole couplings lay typically 10% from the measured ones, but small ones can be far off, and in four salts with nearly degenerate d orbitals Fe's Mössbauer splittings were mostly 1.6 to 3 times too large."}, "notes": ["The gradients are for atoms at rest. Vzz is the tensor's principal value of largest size. A coupling is the size of eQVzz/h, for the isotope's tabulated quadrupole moment Q (Stone, IAEA, INDC(NDS)-0833, 2021).", "Spin–orbit coupling is left out, which can move the gradients at and beside Eu. In our tests it moved some heavy elements' by next to nothing, and Bi's in Bi₂Se₃ by over half.", "We haven't compared a gradient at Fr with measurement, so the known error doesn't cover it.", "The gradients are those of the magnetic state, whose order, uneven filling of the orbitals or slight distortion can give a site a gradient or an asymmetry that the structure's symmetry forbids. Where it makes a site's atoms differ, the largest is given. An NQR line leaves out the hyperfine field of that order, which would split it.", "The remaining notes are on the crystal's structure and ground state.", "Nearly all the compounds of Fr from which the hull is built are copies of like elements' compounds, so a missing competing phase is likelier than usual.", "r²SCAN puts Eu's filled 4f levels too high, which narrows the gap of a compound of divalent Eu or closes it, and its volume can be 5% too small. It also binds trivalent Eu too weakly, by about 0.6 eV for each Eu atom beyond its usual error, in our test against measurement.", "Beside the open 4f shell of trivalent Ce, Eu or Yb, the gap in r²SCAN+rVV10 usually opens at the 4f levels, and was 4 to 8 times too narrow in our tests on five oxides.", "r²SCAN+rVV10 can choose the wrong magnetic order, or give one to a crystal that really has none."], "caution": "The crystal's structure or ground state is in some doubt; see the notes after the results.", "values": {"sites": {"Fr": {"Vzz_1e21_V_per_m2": -0.56, "asymmetry": 0.0}, "Na": {"Vzz_1e21_V_per_m2": 0.007, "asymmetry": 0.0, "isotope": "23Na", "quadrupole_coupling_size_MHz": 0.017, "highest_NQR_line_MHz": 0.009}, "Eu": {"Vzz_1e21_V_per_m2": null}, "Br": {"Vzz_1e21_V_per_m2": 8.65, "asymmetry": 0.24, "Vzz_axis": "at 18° to its shortest bond (to Eu)", "isotope": "79Br", "quadrupole_coupling_size_MHz": 64.6, "highest_NQR_line_MHz": 32.6}}}, "structure": {"cell": {"a": 11.348}, "sites": [["Fr", "8c", 0.25, 0.25, 0.25], ["Na", "4a", 0, 0, 0], ["Eu", "4b", 0.5, 0.5, 0.5], ["Br", "24e", 0.2509, 0, 0]], "relaxed_in": "r²SCAN+rVV10", "starting_structure": "a guess, made by putting other elements into another crystal's structure, with its cell estimated from like compounds, by learned potentials and a fit to DFT's volumes"}, "ground_state": {"method": "r²SCAN+rVV10", "program": "dft", "energy_above_hull_meV_per_atom": 0, "magnetic_order": "antiferromagnetic", "kind_of_order_is_decided_in_this_method": false}, "notes_on_the_results": {"notes": ["In 10²¹ V/m², Vzz comes out as +0.42 (asymmetry 0.00) at Eu. That isn't given as a value, since the f shell isn't half full, and this calculation can't be relied on for which of its orbitals are filled.", "By Löwdin's projections, Br's p orbital along the axis of Vzz holds 1.78 electrons, and the two across it 1.88 each on average. These counts move charge from anions to cations, so they compare only between sites with like neighbours, and to about 0.03 electron. In our tests an imbalance of under 0.2 electron followed the gradient poorly.", "The remaining notes are on the crystal's structure and ground state.", "Its Eu has a moment of about 6 μB, which marks it as trivalent, or nearly so. The real trivalent ion has no moment in its ground state, since its orbital moment, which is left out here, cancels its spin. r²SCAN+rVV10 also puts its one empty majority-spin 4f level at or just above the Fermi level, which closes any real gap or makes it far too narrow.", "The magnetic order is undecided, since the lowest states are too close to rank with confidence. The spins lie 8.0 Å or more apart and hardly couple, so they would be paramagnetic at all but the lowest temperatures.", "A distortion to a lower symmetry strains the crystal by up to 1.3%, which is averaged out in the structure that is given."]}, "run_times": {"this_property": ["r²SCAN+rVV10 single point with electric field gradients (20 atoms, 64 k-points, spin-polarised): 2.3 min on 16 vCPUs (Intel Xeon).", "r²SCAN+rVV10 single point (20 atoms, 64 k-points, spin-polarised): 1.9 min on 16 vCPUs (Intel Xeon).", "Together these used 68 vCPU-minutes."]}}